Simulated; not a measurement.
{"material": "amorphous Nb₂O₅", "defect": "interstitial H", "method": "These results are calculated by density functional theory, in the hybrid HSE06 unless a key names another functional. The film is modelled by 6 periodic cells, with no surface, which were chosen from 8 for a low energy and a wide gap. First the learned potential PET-MAD-S 1.6 quenched them from the melt at about 60 K/ps, with springs to keep hot anions from pairing. r²SCAN then aged each by keeping whichever of over 100 local disturbances lowered it, and r²SCAN+rVV10 relaxed it to zero stress. Plain r²SCAN then relaxed its atoms once more. Each site is a random hollow of a cell. The film only relaxes about the defect, and isn't melted or annealed with it, so an impurity that was there during growth may be bonded otherwise. The search can move the defect by a bond or more, and to another place at each charge. Our plane-wave PAW DFT code relaxed each charge at fixed volume and spin, first in r²SCAN (500 eV) from distorted starts and from the neighbouring charges' structures, and then in HSE06 (450 eV) from the best of those, at Γ. Spin–orbit coupling and zero-point motion are left out. Charged cells have Kumagai and Oba's correction, and vertical levels that of Gake et al., both in our own code, with the film's dielectric constants from perturbation theory in r²SCAN, at Γ in one to three of its cells. A carrier that is trapped away from the defect gets a point charge of its own, even in a neutral cell. Where such a neutral has one pair and no spin, the defect's point charge is shifted by the dipole of the ions' moves. With a distant carrier the correction is rough, and can be off by more than the error stated below.", "known_error": "In our tests, mostly on vacancies, H and main-group guests in oxides and nitrides, a site's thermodynamic level in HSE06 moved by 0.05 eV in VASP at the same structures (root mean square), by 0.2 in a cell four times as large, and by 0.2 with 60% more starts, which moved a mean of six sites by 0.1. Most hardly moved, and a few by 1 eV or more. Those starts moved HSE06's vertical levels by 0.4 eV, and formation energies in both HSE06 and r²SCAN by 0.2, apart from two sites in Si₃N₄. Where we compared them, HSE06's gaps of such cells lay from about 1.5 eV under measured ones (SiO₂ and AlN) to about 1 over (Nb₂O₅), so whether a level near an edge is in a real film's gap isn't settled.", "check_against_measurements": "In HSE06, eleven vertical levels in amorphous oxides were 0.9 eV from measured absorption, photoemission and detrapping energies (root mean square), which misses our bar of 0.6, though an absorption also has the attraction that these leave out. The error in a change was 1.2 eV, against 2.1 for predicting none. HSE06's thermodynamic levels in two silicate glasses failed against redox potentials in melts: under 80% of pairs were in order, and changes were worse than predicting none. A melt compensates each charge and these cells don't, and the errors follow the defect's charge, by about 1 eV for each unit.", "warnings": ["Some of these results are doubtful; see the notes after them."], "definitions": "A level is the Fermi level at which two relaxed charges are equal in energy, whatever barrier lies between them. A vertical level keeps the atoms of its first charge, and has no attraction between electron and hole. Each method's edges are its own highest filled and lowest empty levels of the same cell with nothing added. They can be tail states, and they and the film's own traps can lie on the miscoordinated atoms that a fast quench leaves. U is the level at which a charge gains an electron less that at which it loses one. It is given only at sites where every carrier is on or beside the defect, so its mean needn't be the difference of the mean levels. A carrier counts as spread if under about half of it lies in a sphere of 15 atoms' volume. So small a cell can't hold a shallow, hydrogen-like state. A state with no unpaired electron is spin-restricted. Each method has its own state of each charge, which is the lowest that it found before any correction, except that one with a spread carrier has to be 0.7 eV lower to count, and one with a carrier trapped elsewhere 0.5 eV. Charges that weren't tried can be lower, as the film itself can trap further carriers. A bond is any contact within 0.45 Å of the covalent radii's sum that no third atom bridges at over 80°. But two cations, or two anions, that have two N or O neighbours in common count as bonded only if they share a filled orbital near the gap. Formation energies have the Fermi level at the method's own valence edge, and exchange atoms with H₂ molecules. They leave out what the glass itself gained, where undoing the defect shows a gain.", "charges_tried": ["+1", "0", "−1"], "sites": 6, "levels": [{"charges": "+1/0", "above_valence_edge_in_hse06_ev": {"mean": 3.99, "standard_deviation": 0.18, "sites": 6}, "below_conduction_edge_in_hse06_ev": {"mean": 0.32, "standard_deviation": 0.15, "sites": 6}, "above_valence_edge_by_site_in_hse06_ev": [3.85, 4.13, 4.3, 3.9, 3.91, 3.87], "above_valence_edge_where_all_carriers_are_on_or_beside_the_defect_in_hse06_ev": {"mean": 4.1, "standard_deviation": 0.22, "sites": 3}, "above_valence_edge_in_r2scan_ev": {"mean": 3.29, "standard_deviation": 0.23, "sites": 6}, "notes_on_hse06": ["At 3 of the 6 sites a carrier lies mainly on the film's atoms beyond the defect's first neighbours at charge 0, in a trap that the film has anyway or that the defect made.", "At 3 of the 6 sites the spin changes on the atoms beside the H, and hardly on the H itself."]}, {"charges": "0/−1", "above_valence_edge_in_hse06_ev": {"mean": 3.99, "standard_deviation": 0.36, "sites": 6}, "below_conduction_edge_in_hse06_ev": {"mean": 0.32, "standard_deviation": 0.31, "sites": 6}, "above_valence_edge_by_site_in_hse06_ev": [3.95, 3.3, 4.36, 4.05, 4.16, 4.16], "above_valence_edge_where_all_carriers_are_on_or_beside_the_defect_in_hse06_ev": {"mean": 4.26, "standard_deviation": 0.14, "sites": 2}, "above_valence_edge_in_r2scan_ev": {"mean": 3.2, "standard_deviation": 0.46, "sites": 5}, "notes_on_hse06": ["At 3 of the 6 sites a carrier lies mainly on the film's atoms beyond the defect's first neighbours at charge 0 and −1, in a trap that the film has anyway or that the defect made.", "At 2 of the 6 sites the spin changes on the atoms beside the H, and hardly on the H itself.", "At 1 of the 6 sites a carrier lies mainly on the film's atoms beyond the defect's first neighbours at charge −1, in a trap that the film has anyway or that the defect made."]}, {"charges": "+1/−1", "above_valence_edge_in_hse06_ev": {"mean": 3.99, "standard_deviation": 0.2, "sites": 6}, "below_conduction_edge_in_hse06_ev": {"mean": 0.32, "standard_deviation": 0.13, "sites": 6}, "above_valence_edge_by_site_in_hse06_ev": [3.9, 3.72, 4.33, 3.98, 4.03, 4.01], "above_valence_edge_where_all_carriers_are_on_or_beside_the_defect_in_hse06_ev": {"mean": 4.17, "standard_deviation": 0.22, "sites": 2}, "above_valence_edge_in_r2scan_ev": {"mean": 3.27, "standard_deviation": 0.2, "sites": 5}, "notes_on_hse06": ["At 4 of the 6 sites a carrier lies mainly on the film's atoms beyond the defect's first neighbours at charge −1, in a trap that the film has anyway or that the defect made."]}], "vertical_levels": [{"from_charge": "0", "to_charge": "+1", "above_valence_edge_in_hse06_ev": {"mean": 2.91, "standard_deviation": 0.02, "sites": 3}, "below_conduction_edge_in_hse06_ev": {"mean": 1.43, "standard_deviation": 0.11, "sites": 3}, "above_valence_edge_by_site_in_hse06_ev": [null, 2.93, 2.91, null, null, 2.88], "notes_on_hse06": ["At 3 of the 6 sites there is no value, as a carrier lay away from the defect, the orbital nearest the gap wasn't the defect's, the changed state wasn't found on it, or a calculation failed. Any mean leaves such sites out."]}, {"from_charge": "−1", "to_charge": "0", "above_valence_edge_in_hse06_ev": {"mean": 1.61, "standard_deviation": 1.8, "sites": 2}, "below_conduction_edge_in_hse06_ev": {"mean": 2.78, "standard_deviation": 1.89, "sites": 2}, "above_valence_edge_by_site_in_hse06_ev": [null, null, 0.33, null, null, 2.88], "notes_on_hse06": ["At 4 of the 6 sites there is no value, as a carrier lay away from the defect, the orbital nearest the gap wasn't the defect's, the changed state wasn't found on it, or a calculation failed. Any mean leaves such sites out."]}], "u_by_charge_in_hse06_ev": {"0": {"mean": 0.17, "standard_deviation": 0.16, "sites": 2}}, "states_in_hse06": [{"charge": "+1", "sites_by_where_its_carriers_lie": {"on or beside the defect": 6}, "sites_where_it_is_the_lowest_of_the_charges_tried_somewhere_in_the_gap": 6, "sites_by_unpaired_electrons": {"0": 6}, "bonds_of_the_added_H": {"O": {"mean_number": 1.0, "mean_length_angstrom": 0.97}}, "formation_energy_in_hse06_ev": {"mean": -3.95, "standard_deviation": 0.31, "sites": 6}, "formation_energy_in_r2scan_ev": {"mean": -3.13, "standard_deviation": 0.3, "sites": 6}}, {"charge": "0", "sites_by_where_its_carriers_lie": {"some trapped elsewhere in the film": 3, "on or beside the defect": 3}, "sites_where_it_is_the_lowest_of_the_charges_tried_somewhere_in_the_gap": 5, "sites_by_unpaired_electrons": {"1": 6}, "sites_by_element_with_most_spin": {"Nb": 6}, "the_guests_spin_and_bonds_are_of": "the 3 of these sites with no carrier elsewhere", "spin_on_the_added_H_where_the_state_has_unpaired_electrons": {"mean": 0.01, "standard_deviation": 0.0, "sites": 3}, "bonds_of_the_added_H": {"O": {"mean_number": 1.0, "mean_length_angstrom": 0.98}}, "formation_energy_in_hse06_ev": {"mean": 0.04, "standard_deviation": 0.37, "sites": 6}, "formation_energy_in_r2scan_ev": {"mean": 0.16, "standard_deviation": 0.45, "sites": 6}}, {"charge": "−1", "sites_by_where_its_carriers_lie": {"some trapped elsewhere in the film": 4, "on or beside the defect": 2}, "sites_where_it_is_the_lowest_of_the_charges_tried_somewhere_in_the_gap": 6, "sites_by_unpaired_electrons": {"0": 4, "2": 2}, "sites_by_element_with_most_spin": {"Nb": 2}, "the_guests_spin_and_bonds_are_of": "the 2 of these sites with no carrier elsewhere", "bonds_of_the_added_H": {"Nb": {"mean_number": 1.0, "mean_length_angstrom": 1.99}, "O": {"mean_number": 0.5, "mean_length_angstrom": 1.0}}, "formation_energy_in_hse06_ev": {"mean": 4.04, "standard_deviation": 0.47, "sites": 6}, "formation_energy_in_r2scan_ev": {"mean": 3.44, "standard_deviation": 0.54, "sites": 5}}], "film": {"cells": 6, "atoms_in_a_cell": {"Nb": 30, "O": 75}, "atoms_of_all_its_cells_by_number_of_bonds_in_r2scan": {"Nb": {"4": 2, "5": 55, "6": 112, "7": 11}, "O": {"1": 3, "2": 316, "3": 127, "4": 4}}, "density_in_r2scan_rvv10_g_per_cm3": 4.32, "static_dielectric_constant_in_r2scan": 28.46, "electronic_dielectric_constant_in_r2scan": 4.97, "gap_in_hse06_ev": 4.31, "gap_in_r2scan_ev": 3.21, "cells_found_to_trap_one_hole_stably_with_nothing_added_in_hse06": "6 of 6", "level_of_that_hole_above_valence_edge_in_hse06_ev": {"mean": 1.13, "standard_deviation": 0.15, "sites": 6}, "cells_found_to_trap_one_electron_stably_with_nothing_added_in_hse06": "6 of 6", "level_of_that_electron_above_valence_edge_in_hse06_ev": {"mean": 3.94, "standard_deviation": 0.12, "sites": 6}}, "notes_on_the_results": {"warnings": ["A later check found that this learned potential's quench tends to leave Nb₂O₅ too open. We haven't tested how that affects the defects."]}, "run_times": ["a batch of r²SCAN relaxations in our DFT code, 129 runs (105 to 106 atoms): 14 to 1,019 s each on 16 vCPUs (AMD EPYC).", "a batch of HSE06 relaxations in our DFT code, 35 runs (2 to 106 atoms): 13 to 754 s each on 16 vCPUs (AMD EPYC).", "a batch of HSE06 single points in our DFT code, 4 runs (106 atoms): 52 to 179 s each on 16 vCPUs (AMD EPYC).", "a further r²SCAN relaxation in our DFT code, 27 runs (106 atoms): 37 to 415 s each on 16 vCPUs (Intel Xeon).", "a further HSE06 relaxation in our DFT code, 16 runs (106 atoms): 57 to 1,281 s each on 16 vCPUs (Intel Xeon)."]}